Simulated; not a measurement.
{"formula": "Cu6MgOF11", "space_group": "P1", "property": "orbital make-up of the electronic states", "method": {"name": "r²SCAN+U (U = 3 eV on Cu), with Löwdin's projections of the states", "program": "our DFT code", "known_error": "In our tests on eleven compounds of Cr to Ni, VASP's U, which acts on other orbitals than our DFT code's, gave the d states 1 to 9 points more of the valence edge, in one made the lowest empty state another band's, and moved the d states' centre up by up to 0.4 eV and the anion's p down by up to 0.6 in the five where those were compared, while another choice of orbitals often changes a share by 10 to 60% of itself."}, "notes": ["Our DFT code projects the states on free atoms' orbitals, made orthogonal by Löwdin's method, and our own script averages over energy, so counts and shares are approximate.", "A shell's centre is the mean energy of the middle 80% of its filled states, over all its element's atoms, and its marks are the means around their 10% and 90% points. Its count includes its share of the bonds, so a formally empty shell has one too.", "What a shell has below the lowest energy that is counted, as in the 2s bands of N, O and F, is left out, so its count can be short.", "Energies are from the valence-band top, and states are counted down to −12 eV. A shell may have gaps between its marks, so its centre is a mean and needn't be a level. Weight in a distant band can pull a mark far out, and the centre too.", "The U lowers the filled states of the shell that it acts on and raises the empty ones, so these figures depend on its size.", "The shares of the highest filled and the lowest empty state are means over any states that are degenerate with them. Those within 0.3 eV can differ, since a flatter band nearby can outweigh that state.", "The rest of the states lies in shells that aren't named, such as most elements' outer s, or in no orbital, as between the atoms. Most metals' empty p shells aren't projected on, so their neighbours' counts and shares take in part of that weight.", "The remaining notes are on the crystal's structure and ground state.", "In our tests on five chlorides and bromides, the gap in r²SCAN with a U was up to 1.5 eV too narrow. We have tested no fluoride, whose gap may be several eV too narrow.", "r²SCAN+U can choose the wrong magnetic order, or give one to a crystal that really has none."], "caution": "The crystal's structure or ground state is in some doubt; see the notes after the results.", "structure": {"cell": {"a": 5.157, "b": 5.531, "c": 7.845, "alpha": 93.03, "beta": 85.19, "gamma": 79.3}, "sites": [["Cu", "1a", 0, 0, 0], ["Cu", "1a", 0.0492, 0.3976, 0.697], ["Cu", "1a", 0.0103, 0.6328, 0.2097], ["Cu", "1a", 0.3436, 0.0389, 0.2794], ["Cu", "1a", 0.5137, 0.517, 0.0079], ["Cu", "1a", 0.5897, 0.977, 0.7013], ["Mg", "1a", 0.5662, 0.5072, 0.5082], ["O", "1a", 0.273, 0.8012, 0.1104], ["F", "1a", 0.2064, 0.1011, 0.8065], ["F", "1a", 0.3165, 0.3039, 0.4473], ["F", "1a", 0.2518, 0.3202, 0.1275], ["F", "1a", 0.3514, 0.5442, 0.745], ["F", "1a", 0.3611, 0.8203, 0.4575], ["F", "1a", 0.8274, 0.6456, 0.9341], ["F", "1a", 0.8065, 0.2272, 0.5911], ["F", "1a", 0.7369, 0.467, 0.2714], ["F", "1a", 0.7862, 0.9575, 0.2208], ["F", "1a", 0.6986, 0.1968, 0.925], ["F", "1a", 0.849, 0.6746, 0.5876]], "relaxed_in": "r²SCAN+U (U = 3 eV on Cu)", "starting_structure": "a calculated one from the Materials Project"}, "values": {"filled_shells": {"Cu 3d": {"electrons_per_atom": 9.3, "centre_eV": -4.16, "lower_mark_eV": -7.0, "upper_mark_eV": -0.6}, "O 2p": {"electrons_per_atom": 5.2, "centre_eV": -4.49, "lower_mark_eV": -7.7, "upper_mark_eV": -2.3}, "F 2p": {"electrons_per_atom": 5.7, "centre_eV": -5.13, "lower_mark_eV": -7.2, "upper_mark_eV": -3.2}}, "shares_within_0.3_eV_of_the_valence_band_top_percent": {"Cu 3d": 89, "F 2p": 9, "the rest": 2}, "shares_within_0.3_eV_of_the_conduction_band_bottom_percent": {"Cu 3d": 78, "F 2p": 14, "O 2p": 3, "the rest": 5}, "shares_of_the_highest_filled_state_percent": {"Cu 3d": 88, "F 2p": 10, "the rest": 2}, "shares_of_the_lowest_empty_state_percent": {"Cu 3d": 80, "F 2p": 14, "O 2p": 1, "the rest": 6}}, "ground_state": {"method": "r²SCAN+U", "program": "our DFT code", "energy_above_hull_meV_per_atom": 81, "magnetic_order": "antiferromagnetic"}, "notes_on_the_results": {"notes": ["The remaining notes are on the crystal's structure and ground state.", "The crystal's relaxation moved far from the starting structure.", "The electrons with a U may settle in several states, and this is the lowest that a search found in this cell."]}, "run_times": {"this_property": ["Our DFT code, r²SCAN+U single point with density of states (38 atoms, 96 k-points, 462-point k-mesh for the density of states, spin-polarised): 7.7 min on 16 vCPUs (AMD EPYC)."]}}